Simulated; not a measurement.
{"material": "amorphous SiO₂/largely crystalline HfO₂ with an oxide layer of Mg", "family": "dipole layers between amorphous silica and largely crystalline hafnia", "design": {"dopant": "Mg", "codopant": null, "share": 50}, "added_cations_1e14_per_cm2": {"Mg": 7.26}, "method": "Learned potentials made this structure. NEP89 quenched the two films, and PET-MAD relaxed them, and then, with every mass set to 25 u, melted the middle of the stack at 5000 K, held it at 3200 K for 4.5 ps, cooled it to 1400 K in 9 ps and then to 100 K, and relaxed it. r²SCAN at 500 eV (PAW, Γ point, dipole correction) then relaxed it for up to 12 steps, towards 0.12 eV/Å. Atoms tagged 0 stayed where the potentials put them, and those tagged 2 moved as one body. A threshold shift is the vacuum step of a blank, which is the same stack with a layer of HfO₂, less this stack's.", "check_against_measurements": "This method missed its check: for six elements, differences between mean shifts were 0.32 V off, where 0.25 was allowed and predicting no change gives 0.44. That supports a large change's direction, and not its size. The other quantities are unchecked.", "limits": "There is no silicon channel, gate metal or fixed charge, and the layer was put at the interface by hand. The potentials have no explicit long-range electrostatics. PET-MAD's energies favour large dipoles more than r²SCAN's do, so it probably exaggerates differences between layers. The slab's free faces can set its gap.", "note": "This is one small glass. Its step scatters by about 0.8 V from glass to glass, so only the mean of many is a prediction. A state's shares are as the DFT code divides it among the atoms, and another division would give other shares.", "caution": "Some of these results are doubtful; see the notes after them.", "zero_of_the_shifts": "The blank only adds HfO₂ to HfO₂, which should shift nothing, yet its vacuum step lies 0.26 ± 0.05 V from that of the stack with no layer, for an unknown cause. So the zero of these shifts is unsure by about that much, and those from the blank were mostly more negative than the measured ones.", "threshold_shift_of_all_cells_V": {"mean": -0.404, "standard_error": 0.085, "cells": 128, "mean_from_the_stack_with_no_layer": -0.139}, "r2SCAN": {"vacuum_step_hafnia_less_silica_eV": -1.332, "slab_gap_eV": 4.341, "highest_filled_state_shares": {"O": 0.94, "Si": 0.0, "Hf": 0.05, "Mg": 0.0}, "lowest_empty_state_shares": {"O": 0.54, "Si": 0.04, "Hf": 0.31, "Mg": 0.11}, "threshold_shift_V": -0.348, "largest_force_left_eV_per_angstrom": 0.091, "dopants": {"Mg": {"effective_coordination_number": 3.81, "oxygen_bond_angstrom": 1.998, "share_of_its_oxygens_on_Si": 0.64, "share_of_its_oxygens_on_Hf": 0.55}}, "Si_O_Si_bridges": 40, "oxygens_on_one_Si": 16, "O_O_bonds": 0}, "structure_from_the_learned_potentials": {"cell_angstrom": [10.5, 10.5, 28.0], "elements": "O O Si O O Si O Si Si O O O Si O O O O O O O O O O Si O O O O O Si Si O Si Si O O O O Si O O O O Si Si O Si Si Si O O Si Si O Si O O O Si O O O Si O Si O O Si O O O Si O O Hf O O O Hf O Hf O O O O O O Hf O O Hf O O O O O Hf O Hf O Hf O Hf O Hf Hf O Hf Hf Hf O Hf O O Hf O O Hf O Hf O Hf O O O O O O O O Hf Hf O Hf O O O O Hf O Hf O O O O O Mg Mg Mg Mg Mg Mg O Mg O Mg O O O O", "tags": "1011100100000111101111000110011001011110001000101000001011010010000110101212212112111221121111211222112222122221212121221122122111121112222112121111111111111111", "positions_angstrom": [[6.873, 6.774, 11.152], [4.267, 9.809, 8.693], [1.757, 4.907, 10.52], [8.627, 10.077, 15.588], [1.136, 4.036, 11.864], [1.011, 0.326, 6.646], [6.202, 9.382, 6.773], [6.438, 0.029, 11.46], [4.406, 6.244, 7.115], [1.91, 1.123, 5.544], [3.037, 5.492, 7.505], [6.726, 3.792, 5.085], [10.164, 8.204, 6.533], [0.954, 6.268, 10.08], [3.618, 2.41, 17.994], [2.712, 7.82, 13.343], [8.135, 2.798, 11.579], [7.624, 4.59, 7.503], [7.176, 0.628, 12.778], [2.296, 8.81, 10.158], [0.087, 5.25, 14.098], [2.87, 0.888, 10.217], [8.337, 10.475, 7.763], [10.288, 6.881, 9.075], [7.386, 8.302, 8.812], [3.148, 5.511, 11.04], [7.38, 9.29, 11.07], [5.408, 3.419, 7.367], [9.9, 5.67, 8.069], [10.21, 9.802, 15.728], [3.615, 0.942, 11.705], [10.489, 1.35, 7.351], [3.357, 1.663, 6.071], [1.31, 4.376, 13.548], [8.288, 2.269, 6.432], [1.821, 3.919, 9.252], [5.088, 6.06, 12.974], [0.63, 0.546, 15.108], [7.711, 7.903, 10.326], [9.252, 4.658, 5.581], [2.946, 2.609, 7.352], [0.332, 9.541, 5.92], [2.417, 0.426, 12.7], [2.288, 4.052, 7.68], [7.985, 3.82, 6.113], [8.599, 2.178, 9.067], [7.452, 2.467, 10.162], [4.647, 9.438, 7.152], [2.75, 10.04, 9.272], [0.233, 6.815, 5.898], [1.908, 10.267, 7.87], [6.268, 4.406, 8.356], [8.918, 1.454, 7.67], [4.84, 5.424, 5.749], [1.501, 1.874, 15.547], [10.433, 8.205, 8.147], [7.513, 5.593, 13.578], [6.526, 3.764, 9.797], [7.622, 9.087, 7.427], [9.211, 7.294, 10.235], [4.16, 0.255, 6.299], [5.475, 5.844, 8.323], [8.467, 1.626, 12.711], [4.175, 7.852, 6.905], [10.364, 5.351, 6.536], [8.543, 8.26, 6.374], [1.026, 4.237, 6.679], [6.624, 6.671, 12.774], [6.737, 8.142, 13.43], [4.233, 2.712, 5.155], [6.531, 1.152, 10.278], [5.255, 3.833, 5.77], [0.147, 5.902, 17.07], [6.698, 0.782, 22.855], [7.144, 2.536, 18.931], [6.701, 4.282, 22.864], [1.447, 0.78, 22.855], [8.173, 4.14, 15.944], [2.742, 9.522, 22.486], [8.217, 0.882, 18.691], [7.147, 6.138, 18.907], [9.468, 2.53, 21.096], [5.916, 6.03, 17.329], [3.413, 9.726, 17.605], [8.027, 7.343, 15.758], [9.14, 7.782, 22.907], [6.746, 6.028, 20.903], [6.981, 8.92, 15.274], [5.624, 0.755, 19.174], [6.743, 9.532, 20.898], [4.565, 0.82, 17.098], [1.072, 0.825, 19.141], [0.246, 9.494, 17.213], [2.703, 7.555, 18.487], [6.747, 2.538, 20.901], [0.358, 7.8, 19.342], [1.302, 6.074, 18.668], [1.495, 6.026, 20.903], [2.745, 2.526, 22.489], [6.699, 7.783, 22.856], [6.658, 2.694, 15.36], [5.558, 4.296, 19.265], [7.994, 9.528, 22.481], [4.215, 9.524, 21.096], [0.081, 0.78, 21.381], [7.995, 2.528, 22.485], [5.511, 7.731, 19.267], [7.995, 6.029, 22.488], [2.744, 6.024, 22.49], [0.08, 7.779, 21.382], [3.888, 7.776, 22.913], [4.503, 4.357, 17.492], [3.893, 4.274, 22.915], [8.296, 2.488, 14.07], [5.329, 7.776, 21.385], [5.801, 0.88, 15.451], [4.217, 6.026, 21.102], [7.188, 9.656, 18.862], [1.446, 7.776, 22.858], [0.084, 4.279, 21.386], [8.151, 4.31, 18.689], [1.542, 9.362, 18.683], [9.139, 0.776, 22.906], [9.466, 9.53, 21.09], [8.088, 7.854, 18.798], [3.887, 0.771, 22.908], [1.497, 2.536, 20.902], [2.8, 4.906, 13.771], [2.788, 4.643, 18.532], [6.081, 9.397, 17.197], [3.799, 6.626, 14.478], [5.334, 4.278, 21.389], [6.042, 2.642, 17.281], [1.751, 2.701, 18.748], [5.379, 4.203, 15.348], [4.22, 2.529, 21.102], [1.493, 9.527, 20.899], [9.143, 4.277, 22.909], [5.329, 0.776, 21.383], [3.542, 6.1, 16.435], [4.466, 7.814, 17.497], [1.45, 4.279, 22.863], [0.342, 4.179, 19.202], [9.467, 6.029, 21.099], [3.007, 1.386, 15.744], [9.877, 1.008, 12.402], [8.866, 4.347, 14.07], [1.703, 9.459, 13.763], [10.017, 6.859, 15.487], [9.68, 4.2, 17.355], [6.926, 5.69, 15.609], [1.072, 1.788, 12.337], [4.856, 10.338, 11.748], [4.15, 4.35, 12.306], [0.856, 2.707, 16.818], [2.786, 7.47, 11.36], [0.229, 8.57, 14.779], [5.008, 7.959, 15.431], [4.009, 2.459, 12.042], [1.235, 2.822, 14.14]]}, "structure_after_r2SCAN": {"cell_angstrom": [10.5, 10.5, 28.0], "elements": "O O Si O O Si O Si Si O O O Si O O O O O O O O O O Si O O O O O Si Si O Si Si O O O O Si O O O O Si Si O Si Si Si O O Si Si O Si O O O Si O O O Si O Si O O Si O O O Si O O Hf O O O Hf O Hf O O O O O O Hf O O Hf O O O O O Hf O Hf O Hf O Hf O Hf Hf O Hf Hf Hf O Hf O O Hf O O Hf O Hf O Hf O O O O O O O O Hf Hf O Hf O O O O Hf O Hf O O O O O Mg Mg Mg Mg Mg Mg O Mg O Mg O O O O", "tags": "1011100100000111101111000110011001011110001000101000001011010010000110101212212112111221121111211222112222122221212121221122122111121112222112121111111111111111", "positions_angstrom": [[6.846, 6.875, 11.104], [4.267, 9.809, 8.693], [1.809, 4.964, 10.49], [8.658, 10.298, 15.528], [1.171, 4.141, 11.836], [1.011, 0.326, 6.646], [6.202, 9.382, 6.773], [6.495, 0.086, 11.484], [4.406, 6.244, 7.115], [1.91, 1.123, 5.544], [3.037, 5.492, 7.505], [6.726, 3.792, 5.085], [10.164, 8.204, 6.533], [0.987, 6.306, 10.044], [3.674, 2.64, 17.906], [2.68, 7.957, 13.288], [8.182, 2.856, 11.557], [7.624, 4.59, 7.503], [7.267, 0.684, 12.788], [2.283, 8.891, 10.186], [0.118, 5.431, 14.005], [2.951, 0.954, 10.173], [8.337, 10.475, 7.763], [10.288, 6.881, 9.075], [7.386, 8.302, 8.812], [3.195, 5.58, 11.002], [7.464, 9.383, 11.033], [5.408, 3.419, 7.367], [9.9, 5.67, 8.069], [10.241, 10.014, 15.648], [3.681, 1.048, 11.668], [10.489, 1.35, 7.351], [3.357, 1.663, 6.071], [1.348, 4.542, 13.502], [8.288, 2.269, 6.432], [1.848, 3.936, 9.256], [5.1, 6.236, 12.941], [0.666, 0.749, 15.033], [7.749, 7.97, 10.321], [9.252, 4.658, 5.581], [2.946, 2.609, 7.352], [0.332, 9.541, 5.92], [2.463, 0.585, 12.657], [2.288, 4.052, 7.68], [7.985, 3.82, 6.113], [8.599, 2.178, 9.067], [7.471, 2.506, 10.164], [4.647, 9.438, 7.152], [2.764, 10.088, 9.273], [0.233, 6.815, 5.898], [1.908, 10.267, 7.87], [6.268, 4.406, 8.356], [8.918, 1.454, 7.67], [4.84, 5.424, 5.749], [1.542, 2.063, 15.482], [10.433, 8.205, 8.147], [7.553, 5.766, 13.509], [6.539, 3.794, 9.801], [7.622, 9.087, 7.427], [9.23, 7.309, 10.243], [4.16, 0.255, 6.299], [5.475, 5.844, 8.323], [8.542, 1.709, 12.706], [4.175, 7.852, 6.905], [10.364, 5.351, 6.536], [8.543, 8.26, 6.374], [1.026, 4.237, 6.679], [6.629, 6.826, 12.726], [6.752, 8.309, 13.344], [4.233, 2.712, 5.155], [6.539, 1.209, 10.303], [5.255, 3.833, 5.77], [0.218, 6.13, 16.95], [6.794, 1.035, 22.745], [7.209, 2.776, 18.82], [6.797, 4.534, 22.755], [1.542, 1.033, 22.746], [8.238, 4.348, 15.852], [2.838, 9.775, 22.376], [8.276, 1.128, 18.567], [7.207, 6.389, 18.795], [9.564, 2.783, 20.986], [5.969, 6.261, 17.219], [3.478, 9.973, 17.539], [8.04, 7.57, 15.664], [9.235, 8.035, 22.798], [6.842, 6.281, 20.793], [7.005, 9.149, 15.171], [5.702, 1.001, 19.065], [6.839, 9.785, 20.788], [4.619, 1.052, 17.002], [1.111, 1.068, 19.059], [0.323, 9.718, 17.114], [2.775, 7.796, 18.378], [6.843, 2.791, 20.791], [0.441, 8.042, 19.23], [1.374, 6.32, 18.551], [1.59, 6.279, 20.793], [2.841, 2.779, 22.379], [6.794, 8.036, 22.746], [6.708, 2.916, 15.276], [5.628, 4.547, 19.162], [8.09, 9.781, 22.372], [4.31, 9.777, 20.986], [0.176, 1.033, 21.272], [8.091, 2.781, 22.376], [5.589, 7.976, 19.157], [8.091, 6.282, 22.378], [2.839, 6.277, 22.381], [0.176, 8.032, 21.272], [3.984, 8.029, 22.803], [4.551, 4.583, 17.418], [3.989, 4.527, 22.805], [8.371, 2.629, 14.025], [5.425, 8.029, 21.275], [5.862, 1.102, 15.36], [4.313, 6.279, 20.992], [7.256, 9.895, 18.748], [1.542, 8.029, 22.748], [0.179, 4.532, 21.276], [8.206, 4.557, 18.58], [1.615, 9.61, 18.588], [9.235, 1.029, 22.797], [9.562, 9.783, 20.98], [8.154, 8.098, 18.682], [3.983, 1.024, 22.799], [1.593, 2.789, 20.792], [2.832, 5.07, 13.731], [2.856, 4.869, 18.462], [6.13, 9.618, 17.091], [3.816, 6.823, 14.431], [5.43, 4.531, 21.28], [6.086, 2.886, 17.182], [1.811, 2.942, 18.654], [5.428, 4.412, 15.217], [4.315, 2.782, 20.992], [1.589, 9.78, 20.789], [9.238, 4.53, 22.799], [5.424, 1.029, 21.273], [3.576, 6.304, 16.371], [4.524, 8.051, 17.403], [1.546, 4.532, 22.754], [0.41, 4.429, 19.093], [9.563, 6.282, 20.989], [3.056, 1.601, 15.67], [9.956, 1.104, 12.389], [8.911, 4.508, 13.965], [1.666, 9.61, 13.624], [10.022, 7.069, 15.383], [9.745, 4.435, 17.261], [6.983, 5.894, 15.522], [1.125, 1.951, 12.298], [4.909, 10.423, 11.781], [4.208, 4.465, 12.327], [0.907, 2.915, 16.74], [2.794, 7.524, 11.341], [0.213, 8.779, 14.683], [5.009, 8.198, 15.327], [4.071, 2.575, 11.976], [1.268, 2.999, 14.09]]}, "notes_on_the_results": {"known_limit": "The melt's height was fixed by an assumed volume for each oxide, mostly near its crystal's, so the added thickness largely repeats that input, and says little about which volumes suit a glass. Also, the blank's own HfO₂ opens about two Si–O–Si bridges a cell, and leaves about four more oxygens on one Si, so a gain in bridges against the blank needn't mean that a layer makes any. "}, "run_times": ["melt and quench of 2 cells with the learned potential PET-MAD, 64 runs (160 atoms): 1,959 to 4,689 s each on 4 vCPUs (AMD EPYC, Intel Xeon).", "r²SCAN relaxation, 128 runs (160 atoms): 95 to 532 s each on 16 vCPUs (AMD EPYC, Intel Xeon).", "HSE06 single point, 4 runs (160 atoms): 400 to 609 s each on 16 vCPUs (AMD EPYC, Intel Xeon)."]}